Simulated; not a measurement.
{"formula": "Ta2Nb10RuAu3", "space_group": "Pmmm", "property": "Mössbauer parameters", "of": {"nucleus": "197Au"}, "method": {"name": "r²SCAN", "program": "dft", "known_error": "Those of linear gold(I) were 11 to 38% too small, and those of square-planar gold(III) up to 1.9 mm/s off, most of all where the measured one is near zero."}, "notes": ["Spin–orbit coupling is left out, which can move the gradients at and beside Ta and Au. In our tests it moved some heavy elements' by next to nothing, and Bi's in Bi₂Se₃ by over half.", "The line was fitted to shifts from −1.47 to +2.45 mm/s, so one outside that range may be further off."], "caution": "Some of these results are doubtful; see the notes after them.", "structure": {"cell": {"a": 5.181, "b": 5.191, "c": 10.444}, "sites": [["Ta", "2q", 0, 0, 0.1237], ["Nb", "2k", 0.255, 0.5, 0], ["Nb", "2l", 0.249, 0.5, 0.5], ["Nb", "2q", 0, 0, 0.3759], ["Nb", "4v", 0.5, 0.245, 0.2448], ["Ru", "1b", 0.5, 0, 0], ["Au", "1d", 0.5, 0, 0.5], ["Au", "2r", 0, 0.5, 0.2491]], "relaxed_in": "r²SCAN", "starting_structure": "a calculated one, made by putting other elements into a structure from the Materials Project or the Crystallography Open Database and relaxing it with the learned potential PET-OMat"}, "values": {"sites": {"Au1": {"isomer_shift_mm_per_s": null, "quadrupole_splitting_mm_per_s": 0.2, "Vzz_1e21_V_per_m2": 1.76, "asymmetry": 0.62, "Vzz_axis": "along c"}, "Au2": {"isomer_shift_mm_per_s": null, "quadrupole_splitting_mm_per_s": -0.11, "Vzz_1e21_V_per_m2": -0.99, "asymmetry": 0.37, "Vzz_axis": "along b"}}}, "ground_state": {"method": "r²SCAN", "program": "dft", "energy_above_hull_meV_per_atom": 17, "magnetic_order": "none"}, "notes_on_the_results": {"notes": ["The parameters are for atoms at rest. Velocities are for the γ ray of 77.3 keV. The splitting has the sign of eQVzz, for the ground level's tabulated quadrupole moment Q of +547 mb (Stone, IAEA, INDC(NDS)-0833, 2021). A site's number counts its element's sites in the structure's order.", "At Au1 the isomer shift comes out as +5.16 mm/s.", "At Au1, a coarser mesh of k-points changes the quadrupole splitting by 0.01 mm/s.", "At Au2 the isomer shift comes out as +5.01 mm/s.", "At Au2, a coarser mesh of k-points changes the quadrupole splitting by 0.01 mm/s.", "By Löwdin's projections in the DFT code, Au1's d orbitals hold 9.40 electrons, and dxy + dx²−y² − (dxz + dyz)/2 − dz² is 0.00, with z along the axis of Vzz; Au2's d orbitals hold 9.40 electrons, and dxy + dx²−y² − (dxz + dyz)/2 − dz² is +0.01, with z along the axis of Vzz. These counts move charge from anions to cations, so they compare only between sites with like neighbours, and to about 0.03 electron. A positive imbalance makes Vzz more positive, but uneven p orbitals, which aren't counted, often outweigh it.", "The isomer shift is against a source in Pt, from the density at the nucleus by a straight line that is fitted to the measured shifts of 12 sites. It misses those by nearly a fifth of their range, so the shift isn't given as a value."]}, "run_times": {"this_property": ["r²SCAN single point with electric field gradients (16 atoms, 648 k-points): 4.6 min on 4 vCPUs (Intel Xeon).", "r²SCAN single point with electric field gradients on a coarser k-mesh as a check (16 atoms, 320 k-points): 2.7 min on 4 vCPUs (Intel Xeon).", "r²SCAN single point (16 atoms, 320 k-points): 26 s on 16 vCPUs (Intel Xeon).", "Together these used 36 vCPU-minutes."]}}